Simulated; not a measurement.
{"formula": "BaMgAsF", "space_group": "P4/nmm", "property": "point defect", "of": {"defect": "O on F's site"}, "method": {"name": "r²SCAN supercell at one k-point, searched from several starting structures in PBEsol, relaxed in VASP, given its energies by single points in our DFT code, corrected for its size, and set against HSE06's band edges", "program": "VASP 6.6.1 for the supercells' structures, with our DFT code for their energies, our DFT code for the band edges and the permittivity, and pydefect 0.10.1 for the correction", "known_error": "Twenty-four acceptors' levels were 0.26 eV from measured ones on average, and mostly too deep; formation energies were 0.5 eV off for Schottky and Frenkel pairs, nearly all in halides, and a like calculation of neutral oxygen vacancies was 0.8 eV off. All those tests but the oxygen vacancies' had VASP's energies for the supercells, and not our DFT code's. The cells weren't relaxed again in our DFT code, which would usually change the energies only slightly."}, "notes": ["Charges from +1 to −1 were calculated, in a supercell of 48 atoms whose images lie 9.8 Å apart. There, at one mean-value k-point, away from Γ, VASP relaxed eight defect structures with PBEsol, and then, with r²SCAN, the best at each charge that the defect held. A relaxation stops, often at its first step in the second functional, once it is predicted to gain under 4 meV more in the first or 8 meV in the second, and that gain is counted. One that runs out of steps may have up to 50 meV left. The size correction (after Kumagai and Oba) uses a static permittivity of 13.1 to 13.7 by axis.", "F₂ and O₂ are taken as no richer than at 1000 K and 1 bar, and all else is at 0 K.", "Only the nearest neighbours are listed, so longer bonds may be left out.", "The remaining notes are on the crystal's structure and ground state.", "The gap in r²SCAN is typically 20 to 30% too narrow, by our tests."], "values": {"host_band_gap_eV": 2.2, "stable_charges": [0, -1], "transition_levels": [{"charges": "0/-1", "above_valence_band_eV": 0.09, "below_conduction_band_eV": 2.11, "kind": "shallow acceptor"}], "formation_energy_with_fermi_level_at_valence_band_top_eV": {"0": 2.34, "-1": 2.42}, "formation_energy_with_fermi_level_in_mid_gap_eV": 1.32, "growth_for_these_energies": {"favours_the_defect": "most", "chemical_potentials_from_elements_at_0_K_eV": {"O": -4.54, "F": -5.29}, "in_equilibrium_with": ["solid BaAs (structure by analogy)", "solid MgO from the Materials Project"]}}, "structure": {"origin_choice": 2, "cell": {"a": 4.397, "c": 9.608}, "sites": [["Ba", "2c", 0.25, 0.25, 0.346], ["Mg", "2a", 0.75, 0.25, 0], ["As", "2c", 0.25, 0.25, 0.8401], ["F", "2b", 0.75, 0.25, 0.5]], "relaxed_in": "r²SCAN", "starting_structure": "a calculated one, made by putting other elements into a structure from the Materials Project or the Crystallography Open Database and relaxing it with the learned potential PET-OMat"}, "ground_state": {"method": "r²SCAN", "program": "our DFT code", "energy_above_hull_meV_per_atom": 0, "magnetic_order": "none"}, "notes_on_the_results": {"notes": ["Aligned by the mean electrostatic potential, HSE06's valence-band top lies 0.24 eV below r²SCAN's, and its conduction-band bottom 0.02 eV above r²SCAN's, whose gap is 1.93 eV with the supercell's settings. Unless it is said below, a deep level stays put while those edges move, so its depth changes by that edge's shift.", "The formation energies and levels are from single points in our DFT code with r²SCAN, at the same k-point, on the structures that VASP relaxed: the perfect cell's and the defect's at a charge of −1. The elements' energies are our DFT code's too, as the chemical potentials are. The structures, the spins, the orbitals that decide which states count and the band masses are VASP's. So are r²SCAN's own gap and band edges above.", "The level (0/−1) is shallow: no deeper state of its hole was found by a search that began in PBEsol, and a hydrogen-like model with a calculated band mass of 1.1 free-electron masses binds it by roughly 0.086 eV.", "At a charge of −1, it has 4 Ba at 2.51 Å and 4 F at 3.19 Å, where F had 4 Ba at 2.65 Å and 4 F at 3.11 Å."]}, "run_times": {"this_property": ["Our DFT code, r²SCAN single point (8 atoms, 64 k-points): 8 s on 4 vCPUs (AMD EPYC).", "Our DFT code, HSE06 single point (8 atoms, 64 k-points): 23 s on 16 vCPUs (AMD EPYC).", "Our DFT code, r²SCAN single point with band energies (8 atoms, 147 k-points, bands at 4 k-points): 8 s on 4 vCPUs (AMD EPYC).", "Our DFT code, r²SCAN DFPT Γ-point phonons, permittivity and Born charges with their ground state (8 atoms, 72 k-points, further k-points of its own for the field's response): 32 s on 16 vCPUs (AMD EPYC).", "pydefect, finite-size charge corrections, 8 runs: 3 s each on 4 vCPUs (AMD EPYC), summing to 24 s.", "Our DFT code, r²SCAN single point, 2 runs (48 atoms, 1 k-point): 20 s (charged cell) and 31 s on 4 vCPUs (Intel Xeon).", "Its runs, timed or not, include those on the perfect crystal, and any on an element, but not those behind its hull of competing phases."]}}